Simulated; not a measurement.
{"formula": "Y4Al3Sn", "space_group": "Pmm2", "property": "magnetic ground state among collinear orders", "method": {"name": "r²SCAN", "program": "dft", "known_error": "On metals with no moment on V to Ni or in an f shell in our tests, it told rightly whether a magnet has a net moment or is an antiferromagnet in 4 of 7, gave moments to 7 of 18 that have no magnetic order, and made weak magnets' moments several times too large. Its competing phases and elements may have used any of our builds. Put on one zero, their energies agreed within 0.13 meV per atom in nine of ten, but about one magnetic run in fifty ended in another state."}, "notes": ["The moments are spins alone, and a site's is that within a sphere whose radius is about 0.4 of its atom's shortest bond.", "A label such as Y1 counts that element's sites, in the structure's order.", "The values with spin–orbit coupling rest on a further run, with no atom moved and the spins started along c. All the others leave it out.", "The polarisation is averaged over about 0.1 eV."], "caution": "Some of these results are doubtful; see the notes after them.", "values": {"magnetic_order": "ferromagnetic", "kind_of_order_is_decided_in_this_method": false, "net_moment_μB_per_formula_unit": 1.17, "magnetisation_T": 0.066, "site_moments_μB": {"Y1": 0.1, "Y2": 0.11, "Y3": 0.11, "Y4": 0.11}, "spin_polarisation_at_fermi_level_percent": 3, "with_spin_orbit": {"net_spin_moment_μB_per_formula_unit": 1.25}, "without_it_on_the_same_k_points": {"net_spin_moment_μB_per_formula_unit": 1.25}, "list_of_orders": [{"order": "parallel spins", "energy_meV_per_magnetic_atom": 0}, {"order": "no moments", "energy_meV_per_magnetic_atom": 9.1}]}, "structure": {"cell": {"a": 4.188, "b": 4.442, "c": 11.177}, "sites": [["Y", "1a", 0, 0, 0], ["Y", "1b", 0, 0.5, 0.496], ["Y", "1c", 0.5, 0, 0.7128], ["Y", "1d", 0.5, 0.5, 0.2229], ["Al", "1a", 0, 0, 0.2839], ["Al", "1b", 0, 0.5, 0.7769], ["Al", "1c", 0.5, 0, 0.4286], ["Sn", "1d", 0.5, 0.5, 0.9356]], "relaxed_in": "r²SCAN", "starting_structure": "a calculated one from the Alexandria database"}, "ground_state": {"method": "r²SCAN", "program": "dft", "energy_above_hull_meV_per_atom": 43}, "notes_on_the_results": {"notes": ["By their coarse meshes of k-points, the list's energies can be several meV off.", "The magnetic order is undecided, since the lowest states are too close to rank with confidence. One of them has a net moment of 0.6 μB per formula unit, and the values are for another. DFT often gives a metal weak moments that the real one lacks, so this one's may not be real.", "This is the lowest state found from nine collinear starts. The list's distances and energies, per Y, are from rougher runs with fewer k-points, on the structure relaxed from parallel spins. With the two compared states relaxed and with the full k-points, the best other state lies 8.3 meV per Y higher."]}}